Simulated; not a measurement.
{"formula": "K3CuCl5", "space_group": "I422", "property": "Bader charges", "method": {"name": "r²SCAN+U+rVV10 (U = 3 eV on Cu), with Bader's analysis of the density", "program": "our DFT code", "known_error": "In our tests on over 100 crystals, our DFT code's and VASP's mean charges of an element differed by 0.01 e in the median, and by about 0.3 e at most, in perchlorates, where our DFT code's match a calculation with all the electrons."}, "notes": ["Sites are numbered by element in the order of the structure's list, and are given only where an element's atoms differ by 0.05 e or more.", "A Bader charge is not an oxidation state: in a salt it's usually smaller, and in an alloy it also counts how the atoms share the space.", "Our own script averages the atoms' charges, and gives any maximum of the density on a bond between two like atoms of a non-metal or metalloid to those atoms.", "The remaining notes are on the crystal's structure and ground state.", "In our tests on five chlorides and bromides, the gap in r²SCAN with a U was up to 1.5 eV too narrow.", "r²SCAN+U+rVV10 can choose the wrong magnetic order, or give one to a crystal that really has none.", "With a U, an order of the d orbitals can distort a crystal far more than it really does."], "caution": "The crystal's structure or ground state is in some doubt; see the notes after the results.", "structure": {"cell": {"a": 8.246, "c": 14.232}, "sites": [["K", "2a", 0, 0, 0], ["K", "2b", 0, 0, 0.5], ["K", "8j", 0.1644, 0.6644, 0.25], ["Cu", "4c", 0, 0.5, 0], ["Cl", "4e", 0, 0, 0.281], ["Cl", "16k", 0.1188, 0.3319, 0.1021]], "relaxed_in": "r²SCAN+U+rVV10 (U = 3 eV on Cu)", "starting_structure": "a calculated one from the Alexandria database"}, "values": {"mean_charges_e": {"K": 0.86, "Cu": 0.98, "Cl": -0.72}, "charges_of_unlike_sites_e": {"Cl1": -0.84, "Cl2": -0.68}, "mean_basin_volumes_Å3": {"K": 21.0, "Cu": 13.2, "Cl": 33.2}}, "ground_state": {"method": "r²SCAN+U+rVV10", "program": "our DFT code", "energy_above_hull_meV_per_atom": 26, "magnetic_order": "ferromagnetic", "kind_of_order_is_decided_in_this_method": false}, "notes_on_the_results": {"notes": ["The remaining notes are on the crystal's structure and ground state.", "The crystal's relaxation moved far from the starting structure.", "The crystal's relaxation began in space group I4/mcm with 18 atoms in the primitive cell, and didn't keep that symmetry.", "The magnetic order is undecided, since the lowest states are too close to rank with confidence."]}, "run_times": {"this_property": ["Our DFT code, r²SCAN+U+rVV10 single point with Bader charges (18 atoms, 128 k-points, spin-polarised): 2.0 min on 16 vCPUs (Intel Xeon)."]}}